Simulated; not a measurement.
{"formula": "Ca2IrPtZn", "space_group": "Imm2", "property": "Mössbauer parameters", "of": {"nucleus": "193Ir"}, "method": {"name": "r²SCAN", "program": "dft", "known_error": "These runs use's own PAW data, which differ from the ground state's."}, "notes": ["Spin–orbit coupling is left out, which can move the gradients at and beside Ir and Pt. In our tests it moved some heavy elements' by next to nothing, and Bi's in Bi₂Se₃ by over half."], "values": {"sites": {"Ir": {"isomer_shift_mm_per_s": 1.18, "quadrupole_splitting_mm_per_s": -5.1, "Vzz_1e21_V_per_m2": -31.9, "asymmetry": 0.48, "Vzz_axis": "along c (towards a neighbouring Pt)"}}}, "structure": {"cell": {"a": 4.144, "b": 8.683, "c": 5.691}, "sites": [["Ca", "4d", 0, 0.2976, 0], ["Ir", "2a", 0, 0, 0.2679], ["Pt", "2a", 0, 0, 0.7307], ["Zn", "2b", 0, 0.5, 0.5135]], "relaxed_in": "r²SCAN", "starting_structure": "a calculated one from the Open Quantum Materials Database"}, "ground_state": {"method": "r²SCAN", "program": "dft", "energy_above_hull_meV_per_atom": 17, "magnetic_order": "none"}, "notes_on_the_results": {"notes": ["The parameters are for atoms at rest. Velocities are for the γ ray of 73 keV. The splitting has the sign of eQVzz, for the ground level's tabulated quadrupole moment Q of +751 mb (Stone, IAEA, INDC(NDS)-0833, 2021).", "By Löwdin's projections in the DFT code, Ir's d orbitals hold 8.41 electrons, and dxy + dx²−y² − (dxz + dyz)/2 − dz² is +0.20, with z along the axis of Vzz. These counts move charge from anions to cations, so they compare only between sites with like neighbours, and to about 0.03 electron. A positive imbalance makes Vzz more positive, but uneven p orbitals, which aren't counted, often outweigh it.", "The isomer shift is against Ir metal, from the density at the nucleus by a straight line that is fitted to the measured shifts of 7 sites. So few sites make the known error itself unsure, and five of them are complex ions, which we calculated in salts of our own choice."]}, "run_times": {"this_property": ["r²SCAN single point with electric field gradients (5 atoms, 4,000 k-points): 61 s on 4 vCPUs (Intel Xeon).", "r²SCAN single point with electric field gradients on a coarser k-mesh as a check (5 atoms, 1,944 k-points): 30 s on 4 vCPUs (Intel Xeon).", "r²SCAN single point (5 atoms, 864 k-points): 36 s on 4 vCPUs (AMD EPYC).", "Together these used 8.5 vCPU-minutes."]}}